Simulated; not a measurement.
{"material": "Sb on InGaAs₂(110)", "family": "semiconductors under one contact", "design": {"semiconductor": "InGaAs2", "face": "(110)", "contact": "Sb"}, "name": "Sb on InGaAs₂(110)", "semiconductor": "InGaAs2", "semiconductor_face": "(110)", "contact": "Sb", "contact_structure": "arsenic type", "contact_space_group": "R-3m", "spin": "none, so any magnetic order is left out", "terminating_element": null, "segregated_element": null, "method": "Periodic cells of alternating semiconductor and contact, each with two interfaces and its own orientation of the contact, which takes the strain. The learned potential PET-MAD chose each cell's endings and arrangement. Our DFT code then relaxed all but the semiconductor's middle in r²SCAN (PAW, 480 eV). A barrier joins r²SCAN's Fermi level to the bulk's HSE06 band edges through the electrostatic potential in that middle, with spin–orbit coupling in the valence edge. It and the interface energy are means of the cell's two interfaces. The interface energy is against the bulk semiconductor and the strained contact, whose strain energy is the learned potential's, at the chemical potentials given, which are in the middle of any range that is left free, and against the pure element for any added atoms. That with no reservoir has each cell at the potentials that favour it least, of those that the two crystals allow with the difference between the two mixed elements held as given. A relaxation has settled once its forces are under 0.12 eV/Å and the next step promises under 0.03 eV, or once they are under 0.35 eV/Å and two steps have gained under 0.03 eV.", "check_against_measurements": {"summary": "The calculated electron barriers were compared with 84 published values, for cleanly laid metals and a few silicides on 16 semiconductors, and their difference between two semiconductors under one contact was 0.42 eV off (root mean square), or 0.38 eV without two partly finished cases. Diamond, SiC, GaN and ZnO were then set aside, as their barriers had been 0.6 to 1.2 eV off in separate checks of changing the contact, and on the other eleven it was 0.30 eV off, against 0.58 eV for predicting none, with barriers that were 0.16 eV too low on average, and nearly 0.4 eV on ZnS, ZnTe and CdTe. The difference between two contacts on one III–V crystal was worse than predicting none, and so was that between two nitrides or other such compounds on Si or Ge. On Ge, counting a later comparison, six of the seven contacts that were calculated under 0.35 eV measure 0.49 to 0.60. The ordered alloys, InAs, GaSb, AlSb, AlP, BP, BAs, BeTe, CdSe, the polar faces of CdS, compound contacts on any of these but Si and Ge, hole barriers, interface energies and the effect of changing the face are unchecked.", "properties": {"electron barrier": {"bar": "missed, with an error in a change of 0.42 eV, against a bar of 0.40 and 1.50 for predicting no change, once two partly finished cases are counted", "least_change_taken_as_resolved": "0.45 eV"}}, "failed": {"a barrier's change between two contacts on one III–V crystal": "an error in a change of 0.22 eV, against a bar of 0.40 and 0.17 for predicting no change", "a barrier's change between two nitrides or other such compounds on Si or Ge": "an error in a change of 0.36 eV, against a bar of 0.40 and 0.26 for predicting no change"}}, "notes": ["arsenic's chemical potential is against its layers as r²SCAN relaxed them, which lie much further apart than in grey arsenic", "every interface is clean and at 0 K; the search lets the outer 3 to 4 Å of each crystal mix, which for a reactive metal can take up most or all of the contact, as that may be only 11 Å thick", "the search is short and can miss the lowest arrangement, and the barriers have no image lowering or band bending", "the k-mesh is shifted to leave out the zone's centre, so states at a band's very edge aren't sampled; a negative barrier means that the Fermi level lies in the band, and its size is rough", "VASP supplied the band edges' small steps from the k-mesh to the true extrema, and the spin–orbit shift", "the two mixed elements' chemical potentials differ as the energies of formation of InAs and GaAs do, or as nearly as the contact allows", "InGaAs₂ is an ordered crystal, which stands for the alloy with equal parts"], "caution": "Some of these results are doubtful; see the notes after them.", "electron_barrier_eV": 0.07, "hole_barrier_eV": 0.45, "hse06_band_gap_eV": 0.52, "interface_energy_J_per_m2": 0.59, "interface_energy_with_no_reservoir_J_per_m2": 0.61, "values_are": "means over the cells", "cells_without_a_result": 0, "barrier_standard_error_eV": 0.08, "barrier_standard_error_is": "from these cells' scatter", "chemical_potentials_against_the_elements_eV": {"In": -0.36, "Ga": -0.49, "As": -0.36, "Sb": 0.0}, "cells": [{"contact_face": "(11-23)", "contact_strains_percent": [5.1, -6.4], "area_angstrom2": 98.4, "formula": "As52Ga24In28Sb44", "electron_barrier_eV": 0.3, "hole_barrier_eV": 0.22, "interface_energy_J_per_m2": 0.55, "rough_electron_barriers_at_the_semiconductors_upper_and_lower_faces_from_the_field_in_its_middle_eV": [0.38, 0.23], "k_mesh": [4, 2, 1], "largest_force_eV_per_angstrom": 0.047, "relaxation_settled": true, "thickest_mixed_layer_angstrom": 1.4, "contact_atoms": 44, "contact_atoms_over_3.6_angstrom_from_the_semiconductors": 34, "structure_from_the_learned_potential": {"lattice_angstrom": [[-4.154, 5.92, 0.0], [-12.462, -5.92, 0.0], [-1.131, -3.723, 42.087]], "species": ["Sb", "Sb", "Sb", "Sb", "Sb", "Sb", "Sb", "Sb", "Sb", "Sb", "Sb", "Sb", "Sb", "As", "As", "In", "In", "In", "As", "As", "In", "Ga", "As", "As", "Ga", "Ga", "As", "Ga", "As", "As", "As", "As", "As", "In", "In", "In", "In", "Ga", "Ga", "Ga", "Ga", "As", "As", "As", "As", "As", "In", "As", "In", "As", "In", "As", "In", "Ga", "As", "Ga", "As", "Ga", "As", "Ga", "As", "As", "In", "As", "In", "As", "In", "As", "In", "Ga", "As", "Ga", "As", "Ga", "As", "Ga", "As", "As", "In", "As", "In", "As", "In", "As", "In", "Ga", "As", "Ga", "As", "Ga", "As", "Ga", "As", "As", "As", "As", "As", "In", "In", "In", "In", "Ga", "Ga", "Ga", "As", "As", "Ga", "As", "As", "As", "As", "In", "In", "As", "As", "In", "Sb", "In", "Sb", "Sb", "Sb", "Sb", "Sb", "Sb", "Sb", "Sb", "Sb", "Sb", "Sb", "Sb", "Sb", "Sb", "Sb", "Sb", "Sb", "Sb", "Sb", "Sb", "Sb", "Sb", "Sb", "Sb", "Sb", "Sb", "Sb", "Sb", "Sb", "Sb"], "cartesian_positions_angstrom": [[-13.601, -4.31, -18.738], [-10.773, -0.405, -18.597], [-7.996, 3.563, -18.886], [-4.195, 0.316, -17.822], [-11.398, 2.188, -17.451], [-13.961, -1.577, -17.646], [-6.804, -0.372, -16.904], [-4.247, 3.613, -17.039], [-9.821, -4.449, -16.348], [-7.348, 2.252, -16.003], [-9.838, 1.025, -15.319], [-0.468, 0.117, -15.494], [-3.309, 0.56, -15.004], [-12.458, -1.213, -13.842], [-8.295, -1.193, -13.594], [-10.451, 3.082, -13.478], [-6.262, 2.793, -13.426], [-1.988, 3.076, -13.427], [-4.232, 4.485, -13.359], [-4.065, -1.335, -13.277], [-10.362, -2.809, -13.711], [-12.452, -0.079, -11.593], [-10.383, 1.356, -11.446], [-10.36, -4.548, -11.647], [-8.356, -0.104, -11.404], [-4.128, 5.977, -11.37], [-6.25, 1.278, -11.34], [-4.125, 0.029, -11.257], [-2.061, 1.402, -11.396], [-12.428, -1.337, -9.416], [-8.327, -1.403, -9.314], [-4.142, 4.585, -9.326], [-4.162, -1.388, -9.266], [-10.409, 2.921, -9.351], [-10.394, -3.013, -9.473], [-6.217, 2.979, -9.337], [-2.041, 3.02, -9.32], [-12.459, -0.008, -7.296], [-8.314, -0.012, -7.267], [-4.143, 5.94, -7.25], [-4.153, 0.014, -7.237], [-10.379, -4.541, -7.314], [-10.382, 1.353, -7.258], [-6.231, 1.363, -7.269], [-2.073, 1.377, -7.275], [-12.462, -1.363, -5.193], [-14.54, -2.96, -5.193], [-8.308, -1.363, -5.193], [-10.385, -2.96, -5.193], [-4.154, -1.363, -5.193], [-10.385, 2.96, -5.193], [-4.154, 4.557, -5.193], [-6.231, 2.96, -5.193], [-12.462, 0.0, -3.116], [-2.077, 1.363, -3.116], [-8.308, 0.0, -3.116], [-10.385, -4.557, -3.116], [-4.154, 0.0, -3.116], [-10.385, 1.363, -3.116], [-16.617, 0.0, -3.116], [-6.231, 1.363, -3.116], [-12.462, -1.363, -1.038], [-14.54, -2.96, -1.038], [-8.308, -1.363, -1.038], [-10.385, -2.96, -1.038], [-4.154, -1.363, -1.038], [-10.385, 2.96, -1.038], [-4.154, 4.557, -1.038], [-6.231, 2.96, -1.038], [-12.462, 0.0, 1.038], [-2.077, 1.363, 1.038], [-8.308, 0.0, 1.038], [-10.385, -4.557, 1.038], [-4.154, 0.0, 1.038], [-10.385, 1.363, 1.038], [-16.617, 0.0, 1.038], [-6.231, 1.363, 1.038], [-12.462, -1.363, 3.116], [-14.54, -2.96, 3.116], [-8.308, -1.363, 3.116], [-10.385, -2.96, 3.116], [-4.154, -1.363, 3.116], [-6.231, -2.96, 3.116], [-4.154, 4.557, 3.116], [-6.231, 2.96, 3.116], [-12.462, 0.0, 5.193], [-2.077, 1.363, 5.193], [-8.308, 0.0, 5.193], [-10.385, -4.557, 5.193], [-4.154, 0.0, 5.193], [-10.385, 1.363, 5.193], [-16.617, 0.0, 5.193], [-6.231, 1.363, 5.193], [-4.17, 4.525, 7.233], [-4.163, -1.359, 7.264], [-12.467, -1.341, 7.273], [-8.292, -1.384, 7.255], [-2.073, 2.959, 7.278], [-10.399, -2.948, 7.268], [-6.256, 2.938, 7.3], [-10.369, 2.932, 7.302], [-4.194, 5.85, 9.304], [-12.458, 0.103, 9.304], [-4.127, -0.055, 9.371], [-2.075, 1.358, 9.35], [-10.437, -4.573, 9.325], [-8.31, -0.111, 9.377], [-10.338, 1.364, 9.416], [-6.248, 1.348, 9.422], [-4.235, 4.623, 11.452], [-12.543, -1.278, 11.335], [-2.179, 2.987, 11.408], [-10.465, -2.927, 11.379], [-8.237, -1.493, 11.453], [-4.045, -1.213, 11.532], [-10.112, 2.898, 11.596], [-6.272, 2.912, 11.645], [-9.118, 0.507, 13.097], [-11.532, -4.873, 13.289], [-1.832, 1.498, 13.831], [-11.762, -0.641, 13.858], [-12.154, 2.089, 14.79], [-14.633, -1.859, 15.09], [-4.987, 0.402, 14.828], [-4.981, 3.34, 15.783], [-7.699, -0.166, 15.559], [-10.553, -4.399, 15.948], [-8.229, 2.377, 16.739], [-1.186, 0.282, 17.007], [-10.991, -1.714, 16.872], [-3.985, -0.24, 17.472], [-10.933, 1.675, 17.452], [-13.638, -2.455, 17.728], [-14.098, 0.261, 18.888], [-4.407, 2.441, 18.484], [-7.16, -1.599, 18.621], [-7.099, 1.799, 19.345], [-9.832, -2.242, 19.492], [-4.345, 5.598, 19.683], [-13.024, -3.609, 20.889], [-3.274, -1.533, 20.65], [-10.278, 0.423, 20.55], [-6.022, -2.153, 21.304], [-12.919, -0.242, 21.512], [-3.236, 1.76, 21.836], [-3.621, 4.383, 23.067], [-6.441, 0.503, 22.439], [-9.192, -3.506, 22.628]]}, "structure_relaxed_in_r2scan": {"lattice_angstrom": [[-4.154, 5.92, 0.0], [-12.462, -5.92, 0.0], [-1.161, -3.739, 42.112]], "species": ["Sb", "Sb", "Sb", "Sb", "Sb", "Sb", "Sb", "Sb", "Sb", "Sb", "Sb", "Sb", "Sb", "As", "As", "In", "In", "In", "As", "As", "In", "Ga", "As", "As", "Ga", "Ga", "As", "Ga", "As", "As", "As", "As", "As", "In", "In", "In", "In", "Ga", "Ga", "Ga", "Ga", "As", "As", "As", "As", "As", "In", "As", "In", "As", "In", "As", "In", "Ga", "As", "Ga", "As", "Ga", "As", "Ga", "As", "As", "In", "As", "In", "As", "In", "As", "In", "Ga", "As", "Ga", "As", "Ga", "As", "Ga", "As", "As", "In", "As", "In", "As", "In", "As", "In", "Ga", "As", "Ga", "As", "Ga", "As", "Ga", "As", "As", "As", "As", "As", "In", "In", "In", "In", "Ga", "Ga", "Ga", "As", "As", "Ga", "As", "As", "As", "As", "In", "In", "As", "As", "In", "Sb", "In", "Sb", "Sb", "Sb", "Sb", "Sb", "Sb", "Sb", "Sb", "Sb", "Sb", "Sb", "Sb", "Sb", "Sb", "Sb", "Sb", "Sb", "Sb", "Sb", "Sb", "Sb", "Sb", "Sb", "Sb", "Sb", "Sb", "Sb", "Sb", "Sb", "Sb"], "cartesian_positions_angstrom": [[-13.593, -4.298, -18.765], [-10.74, -0.41, -18.636], [-8.002, 3.517, -18.873], [-4.208, 0.28, -17.818], [-11.4, 2.175, -17.492], [-13.934, -1.585, -17.612], [-6.81, -0.407, -16.913], [-4.23, 3.614, -17.059], [-9.852, -4.398, -16.381], [-7.349, 2.215, -16.011], [-9.869, 1.052, -15.342], [-0.405, 0.081, -15.474], [-3.232, 0.534, -15.033], [-12.478, -1.216, -13.842], [-8.289, -1.183, -13.6], [-10.48, 3.07, -13.465], [-6.305, 2.816, -13.417], [-1.987, 3.058, -13.396], [-4.243, 4.457, -13.335], [-4.092, -1.297, -13.298], [-10.36, -2.794, -13.725], [-12.457, -0.07, -11.594], [-10.381, 1.361, -11.43], [-10.364, -4.537, -11.65], [-8.361, -0.11, -11.407], [-4.128, 5.974, -11.366], [-6.265, 1.283, -11.332], [-4.13, 0.042, -11.259], [-2.058, 1.401, -11.369], [-12.426, -1.324, -9.413], [-8.329, -1.399, -9.308], [-4.148, 4.584, -9.322], [-4.171, -1.385, -9.272], [-10.414, 2.922, -9.34], [-10.395, -3.009, -9.471], [-6.224, 2.977, -9.334], [-2.037, 3.029, -9.306], [-12.457, -0.008, -7.289], [-8.317, -0.014, -7.261], [-4.141, 5.939, -7.248], [-4.158, 0.011, -7.238], [-10.38, -4.541, -7.316], [-10.384, 1.353, -7.252], [-6.238, 1.362, -7.268], [-2.076, 1.372, -7.274], [-12.462, -1.363, -5.193], [-14.54, -2.96, -5.193], [-8.308, -1.363, -5.193], [-10.385, -2.96, -5.193], [-4.154, -1.363, -5.193], [-10.385, 2.96, -5.193], [-4.154, 4.557, -5.193], [-6.231, 2.96, -5.193], [-12.462, 0.0, -3.116], [-2.077, 1.363, -3.116], [-8.308, 0.0, -3.116], [-10.385, -4.557, -3.116], [-4.154, 0.0, -3.116], [-10.385, 1.363, -3.116], [-16.617, 0.0, -3.116], [-6.231, 1.363, -3.116], [-12.462, -1.363, -1.038], [-14.54, -2.96, -1.038], [-8.308, -1.363, -1.038], [-10.385, -2.96, -1.038], [-4.154, -1.363, -1.038], [-10.385, 2.96, -1.038], [-4.154, 4.557, -1.038], [-6.231, 2.96, -1.038], [-12.462, 0.0, 1.038], [-2.077, 1.363, 1.038], [-8.308, 0.0, 1.038], [-10.385, -4.557, 1.038], [-4.154, 0.0, 1.038], [-10.385, 1.363, 1.038], [-16.617, 0.0, 1.038], [-6.231, 1.363, 1.038], [-12.462, -1.363, 3.116], [-14.54, -2.96, 3.116], [-8.308, -1.363, 3.116], [-10.385, -2.96, 3.116], [-4.154, -1.363, 3.116], [-6.231, -2.96, 3.116], [-4.154, 4.557, 3.116], [-6.231, 2.96, 3.116], [-12.462, 0.0, 5.193], [-2.077, 1.363, 5.193], [-8.308, 0.0, 5.193], [-10.385, -4.557, 5.193], [-4.154, 0.0, 5.193], [-10.385, 1.363, 5.193], [-16.617, 0.0, 5.193], [-6.231, 1.363, 5.193], [-4.172, 4.532, 7.222], [-4.159, -1.352, 7.26], [-12.466, -1.338, 7.275], [-8.283, -1.371, 7.259], [-2.071, 2.968, 7.269], [-10.388, -2.938, 7.258], [-6.256, 2.939, 7.306], [-10.362, 2.938, 7.293], [-4.194, 5.877, 9.276], [-12.44, 0.113, 9.299], [-4.129, -0.058, 9.384], [-2.083, 1.37, 9.334], [-10.428, -4.57, 9.3], [-8.314, -0.102, 9.388], [-10.335, 1.379, 9.396], [-6.237, 1.363, 9.428], [-4.243, 4.637, 11.402], [-12.521, -1.285, 11.34], [-2.172, 3.013, 11.39], [-10.451, -2.946, 11.361], [-8.233, -1.495, 11.468], [-4.022, -1.226, 11.54], [-10.088, 2.875, 11.618], [-6.25, 2.902, 11.67], [-9.12, 0.514, 13.105], [-11.554, -4.908, 13.284], [-1.853, 1.492, 13.794], [-11.722, -0.657, 13.874], [-12.173, 2.066, 14.849], [-14.618, -1.882, 15.109], [-4.969, 0.383, 14.827], [-4.966, 3.334, 15.752], [-7.686, -0.147, 15.556], [-10.572, -4.414, 15.945], [-8.237, 2.398, 16.753], [-1.203, 0.236, 16.974], [-10.96, -1.713, 16.882], [-3.975, -0.255, 17.454], [-10.924, 1.67, 17.476], [-13.601, -2.433, 17.762], [-14.115, 0.25, 18.847], [-4.414, 2.456, 18.453], [-7.14, -1.569, 18.625], [-7.083, 1.806, 19.327], [-9.792, -2.229, 19.498], [-4.355, 5.57, 19.633], [-13.043, -3.629, 20.907], [-3.265, -1.526, 20.668], [-10.312, 0.391, 20.588], [-6.001, -2.141, 21.308], [-12.955, -0.292, 21.48], [-3.215, 1.737, 21.889], [-3.658, 4.392, 23.07], [-6.494, 0.488, 22.46], [-9.21, -3.554, 22.63]]}}, {"contact_face": "(11-23)", "contact_strains_percent": [4.9, -6.2], "area_angstrom2": 98.4, "formula": "As50Ga24In27Sb42", "electron_barrier_eV": -0.03, "hole_barrier_eV": 0.55, "interface_energy_J_per_m2": 0.68, "rough_electron_barriers_at_the_semiconductors_upper_and_lower_faces_from_the_field_in_its_middle_eV": [-0.14, 0.08], "k_mesh": [4, 2, 1], "largest_force_eV_per_angstrom": 0.067, "relaxation_settled": true, "thickest_mixed_layer_angstrom": 1.6, "contact_atoms": 42, "contact_atoms_over_3.6_angstrom_from_the_semiconductors": 28, "structure_from_the_learned_potential": {"lattice_angstrom": [[4.154, 5.92, 0.0], [-12.462, 5.92, 0.0], [-5.915, 3.996, 40.693]], "species": ["Sb", "Sb", "Sb", "Sb", "Sb", "Sb", "Sb", "Sb", "Sb", "Sb", "In", "In", "As", "Sb", "As", "As", "In", "In", "As", "Ga", "As", "As", "Ga", "Ga", "Ga", "As", "As", "As", "As", "As", "In", "As", "In", "In", "In", "Ga", "Ga", "Ga", "Ga", "As", "As", "As", "As", "As", "In", "As", "In", "As", "In", "As", "In", "Ga", "As", "Ga", "As", "Ga", "As", "Ga", "As", "As", "In", "As", "In", "As", "In", "As", "In", "Ga", "As", "Ga", "As", "Ga", "As", "Ga", "As", "As", "In", "As", "In", "As", "In", "As", "In", "Ga", "As", "Ga", "As", "Ga", "As", "Ga", "As", "As", "As", "As", "As", "In", "In", "In", "In", "Ga", "Ga", "Ga", "As", "Ga", "As", "As", "As", "In", "Sb", "Sb", "Sb", "As", "In", "Sb", "In", "As", "Sb", "Sb", "Sb", "Sb", "Sb", "Sb", "Sb", "Sb", "Sb", "Sb", "Sb", "Sb", "Sb", "Sb", "Sb", "Sb", "Sb", "Sb", "Sb", "Sb", "Sb", "Sb", "Sb", "Sb", "Sb", "Sb", "Sb"], "cartesian_positions_angstrom": [[-8.444, 4.445, -18.177], [-1.51, 6.344, -18.142], [1.29, 2.51, -18.164], [1.192, 5.826, -17.112], [-5.711, 3.763, -17.092], [-8.513, 8.131, -17.051], [-5.553, 6.587, -16.449], [-2.848, 2.649, -16.303], [-8.168, 10.92, -16.112], [-2.984, 6.25, -15.264], [-9.907, 6.347, -15.063], [-2.215, 8.842, -13.839], [0.12, 4.713, -13.765], [-6.278, 8.697, -13.614], [-8.471, 4.605, -13.476], [-4.147, 4.578, -13.414], [-1.915, 3.102, -13.529], [-10.519, 8.757, -13.511], [-8.344, 10.287, -13.299], [0.026, 5.851, -11.566], [-2.048, 1.334, -11.565], [-2.032, 7.34, -11.57], [-4.097, 5.949, -11.368], [-8.357, 5.881, -11.339], [-8.308, 11.794, -11.329], [-6.236, 7.272, -11.37], [-10.416, 7.239, -11.357], [-0.013, 4.593, -9.4], [-4.124, 4.556, -9.337], [-8.273, 4.523, -9.302], [-2.051, 2.935, -9.442], [-8.343, 10.458, -9.272], [-2.028, 8.852, -9.413], [-10.435, 8.887, -9.314], [-6.243, 8.916, -9.301], [-0.001, 5.921, -7.285], [-4.13, 5.915, -7.262], [-8.3, 5.922, -7.252], [-8.327, 11.858, -7.235], [-2.082, 1.386, -7.304], [-2.067, 7.296, -7.293], [-6.218, 7.271, -7.266], [-10.39, 7.273, -7.258], [-8.308, 4.557, -5.193], [-6.231, 8.88, -5.193], [-4.154, 4.557, -5.193], [-6.231, 2.96, -5.193], [-8.308, 10.478, -5.193], [-10.385, 8.88, -5.193], [0.0, 4.557, -5.193], [-2.077, 2.96, -5.193], [-8.308, 5.92, -3.116], [-6.231, 7.283, -3.116], [-4.154, 5.92, -3.116], [-2.077, 7.283, -3.116], [-12.462, 5.92, -3.116], [-10.385, 7.283, -3.116], [0.0, 5.92, -3.116], [-2.077, 1.363, -3.116], [-8.308, 4.557, -1.038], [-6.231, 8.88, -1.038], [-4.154, 4.557, -1.038], [-6.231, 2.96, -1.038], [-8.308, 10.478, -1.038], [-10.385, 8.88, -1.038], [0.0, 4.557, -1.038], [-2.077, 2.96, -1.038], [-8.308, 5.92, 1.038], [-6.231, 7.283, 1.038], [-4.154, 5.92, 1.038], [-2.077, 7.283, 1.038], [-12.462, 5.92, 1.038], [-10.385, 7.283, 1.038], [0.0, 5.92, 1.038], [-2.077, 1.363, 1.038], [-8.308, 4.557, 3.116], [-6.231, 8.88, 3.116], [-4.154, 4.557, 3.116], [-2.077, 8.88, 3.116], [-8.308, 10.478, 3.116], [-10.385, 8.88, 3.116], [0.0, 4.557, 3.116], [-2.077, 2.96, 3.116], [-8.308, 5.92, 5.193], [-6.231, 7.283, 5.193], [-4.154, 5.92, 5.193], [-2.077, 7.283, 5.193], [-12.462, 5.92, 5.193], [-10.385, 7.283, 5.193], [0.0, 5.92, 5.193], [-2.077, 1.363, 5.193], [-8.306, 4.516, 7.23], [-8.297, 10.472, 7.246], [-0.031, 4.55, 7.266], [-4.159, 4.548, 7.276], [-10.399, 8.934, 7.216], [-6.231, 8.855, 7.284], [-2.061, 8.843, 7.3], [-2.109, 2.934, 7.311], [-8.297, 5.895, 9.245], [-8.343, 11.783, 9.315], [0.026, 5.948, 9.291], [-10.396, 7.27, 9.253], [-4.123, 5.785, 9.418], [-6.196, 7.224, 9.354], [-2.07, 7.236, 9.414], [-2.079, 1.378, 9.463], [-1.922, 8.996, 11.337], [-8.457, 4.495, 11.522], [-10.393, 8.576, 11.558], [-0.111, 4.443, 11.575], [-4.111, 4.746, 11.641], [-6.625, 8.518, 11.594], [-8.447, 10.648, 11.713], [-2.379, 2.762, 11.737], [-7.334, 6.33, 13.122], [1.282, 4.859, 14.16], [-9.557, 6.99, 14.386], [-1.486, 8.398, 14.252], [-2.754, 1.766, 14.499], [-5.414, 5.246, 14.991], [-8.384, 9.507, 15.232], [-5.629, 8.763, 16.021], [-0.063, 1.132, 16.022], [-2.714, 4.761, 16.105], [-9.403, 5.556, 16.925], [0.201, 3.903, 16.754], [-2.479, 7.526, 16.822], [-6.651, 5.073, 17.682], [-9.564, 9.265, 17.867], [0.186, 7.123, 17.942], [3.286, 6.102, 18.648], [-3.669, 3.947, 18.776], [-6.438, 7.808, 18.628], [-6.599, 11.332, 19.885], [-1.022, 3.444, 19.89], [-3.823, 7.434, 19.912], [-0.718, 6.237, 20.628], [-7.706, 4.232, 20.87], [-10.438, 8.09, 20.877], [1.936, 5.685, 21.697], [-4.972, 3.752, 21.745], [-7.752, 7.582, 21.864]]}, "structure_relaxed_in_r2scan": {"lattice_angstrom": [[4.154, 5.92, 0.0], [-12.462, 5.92, 0.0], [-5.914, 4.012, 40.762]], "species": ["Sb", "Sb", "Sb", "Sb", "Sb", "Sb", "Sb", "Sb", "Sb", "Sb", "In", "In", "As", "Sb", "As", "As", "In", "In", "As", "Ga", "As", "As", "Ga", "Ga", "Ga", "As", "As", "As", "As", "As", "In", "As", "In", "In", "In", "Ga", "Ga", "Ga", "Ga", "As", "As", "As", "As", "As", "In", "As", "In", "As", "In", "As", "In", "Ga", "As", "Ga", "As", "Ga", "As", "Ga", "As", "As", "In", "As", "In", "As", "In", "As", "In", "Ga", "As", "Ga", "As", "Ga", "As", "Ga", "As", "As", "In", "As", "In", "As", "In", "As", "In", "Ga", "As", "Ga", "As", "Ga", "As", "Ga", "As", "As", "As", "As", "As", "In", "In", "In", "In", "Ga", "Ga", "Ga", "As", "Ga", "As", "As", "As", "In", "Sb", "Sb", "Sb", "As", "In", "Sb", "In", "As", "Sb", "Sb", "Sb", "Sb", "Sb", "Sb", "Sb", "Sb", "Sb", "Sb", "Sb", "Sb", "Sb", "Sb", "Sb", "Sb", "Sb", "Sb", "Sb", "Sb", "Sb", "Sb", "Sb", "Sb", "Sb", "Sb", "Sb"], "cartesian_positions_angstrom": [[-8.404, 4.456, -18.255], [-1.447, 6.347, -18.2], [1.333, 2.489, -18.209], [1.235, 5.855, -17.164], [-5.709, 3.816, -17.155], [-8.44, 8.122, -17.118], [-5.472, 6.631, -16.541], [-2.767, 2.659, -16.336], [-8.15, 10.893, -16.1], [-2.951, 6.215, -15.273], [-9.931, 6.458, -15.132], [-2.281, 8.817, -13.834], [0.1, 4.708, -13.73], [-6.288, 8.731, -13.62], [-8.499, 4.646, -13.505], [-4.186, 4.554, -13.43], [-1.941, 3.091, -13.524], [-10.573, 8.711, -13.471], [-8.391, 10.263, -13.295], [0.008, 5.849, -11.55], [-2.062, 1.328, -11.543], [-2.041, 7.341, -11.544], [-4.108, 5.947, -11.385], [-8.368, 5.886, -11.355], [-8.322, 11.784, -11.327], [-6.239, 7.28, -11.382], [-10.434, 7.238, -11.299], [-0.018, 4.596, -9.38], [-4.132, 4.562, -9.338], [-8.279, 4.533, -9.3], [-2.058, 2.937, -9.441], [-8.349, 10.456, -9.261], [-2.042, 8.854, -9.406], [-10.44, 8.884, -9.29], [-6.246, 8.911, -9.318], [-0.005, 5.92, -7.282], [-4.136, 5.915, -7.266], [-8.303, 5.922, -7.255], [-8.329, 11.853, -7.238], [-2.086, 1.386, -7.3], [-2.07, 7.296, -7.284], [-6.219, 7.276, -7.268], [-10.393, 7.268, -7.237], [-8.308, 4.557, -5.193], [-6.231, 8.88, -5.193], [-4.154, 4.557, -5.193], [-6.231, 2.96, -5.193], [-8.308, 10.478, -5.193], [-10.385, 8.88, -5.193], [0.0, 4.557, -5.193], [-2.077, 2.96, -5.193], [-8.308, 5.92, -3.116], [-6.231, 7.283, -3.116], [-4.154, 5.92, -3.116], [-2.077, 7.283, -3.116], [-12.462, 5.92, -3.116], [-10.385, 7.283, -3.116], [0.0, 5.92, -3.116], [-2.077, 1.363, -3.116], [-8.308, 4.557, -1.038], [-6.231, 8.88, -1.038], [-4.154, 4.557, -1.038], [-6.231, 2.96, -1.038], [-8.308, 10.478, -1.038], [-10.385, 8.88, -1.038], [0.0, 4.557, -1.038], [-2.077, 2.96, -1.038], [-8.308, 5.92, 1.038], [-6.231, 7.283, 1.038], [-4.154, 5.92, 1.038], [-2.077, 7.283, 1.038], [-12.462, 5.92, 1.038], [-10.385, 7.283, 1.038], [0.0, 5.92, 1.038], [-2.077, 1.363, 1.038], [-8.308, 4.557, 3.116], [-6.231, 8.88, 3.116], [-4.154, 4.557, 3.116], [-2.077, 8.88, 3.116], [-8.308, 10.478, 3.116], [-10.385, 8.88, 3.116], [0.0, 4.557, 3.116], [-2.077, 2.96, 3.116], [-8.308, 5.92, 5.193], [-6.231, 7.283, 5.193], [-4.154, 5.92, 5.193], [-2.077, 7.283, 5.193], [-12.462, 5.92, 5.193], [-10.385, 7.283, 5.193], [0.0, 5.92, 5.193], [-2.077, 1.363, 5.193], [-8.308, 4.518, 7.22], [-8.305, 10.475, 7.235], [-0.038, 4.555, 7.261], [-4.158, 4.551, 7.258], [-10.406, 8.932, 7.221], [-6.242, 8.859, 7.288], [-2.063, 8.844, 7.307], [-2.11, 2.927, 7.32], [-8.3, 5.903, 9.239], [-8.348, 11.775, 9.323], [0.029, 5.945, 9.298], [-10.409, 7.264, 9.237], [-4.136, 5.788, 9.402], [-6.198, 7.227, 9.338], [-2.077, 7.235, 9.405], [-2.08, 1.378, 9.459], [-1.951, 9.001, 11.337], [-8.489, 4.503, 11.512], [-10.433, 8.541, 11.558], [-0.123, 4.454, 11.576], [-4.136, 4.752, 11.606], [-6.642, 8.498, 11.602], [-8.474, 10.606, 11.703], [-2.4, 2.775, 11.734], [-7.366, 6.301, 13.137], [1.311, 4.894, 14.117], [-9.582, 6.988, 14.44], [-1.55, 8.41, 14.27], [-2.804, 1.815, 14.471], [-5.361, 5.25, 14.98], [-8.361, 9.485, 15.271], [-5.62, 8.769, 16.069], [-0.054, 1.163, 15.946], [-2.725, 4.748, 16.166], [-9.365, 5.554, 16.95], [0.211, 3.92, 16.704], [-2.438, 7.503, 16.874], [-6.634, 5.088, 17.691], [-9.596, 9.29, 17.885], [0.228, 7.081, 17.952], [3.339, 6.123, 18.584], [-3.668, 3.892, 18.823], [-6.41, 7.802, 18.674], [-6.575, 11.3, 19.892], [-0.999, 3.458, 19.899], [-3.789, 7.438, 19.945], [-0.685, 6.246, 20.634], [-7.658, 4.244, 20.861], [-10.4, 8.063, 20.92], [1.991, 5.747, 21.66], [-4.963, 3.75, 21.798], [-7.701, 7.608, 21.894]]}}, {"contact_face": "(02-21)", "contact_strains_percent": [2.9, -6.3], "area_angstrom2": 98.4, "formula": "As52Ga24In28Sb43", "electron_barrier_eV": -0.02, "hole_barrier_eV": 0.54, "interface_energy_J_per_m2": 0.6, "rough_electron_barriers_at_the_semiconductors_upper_and_lower_faces_from_the_field_in_its_middle_eV": [0.05, -0.1], "k_mesh": [4, 2, 1], "largest_force_eV_per_angstrom": 0.066, "relaxation_settled": true, "thickest_mixed_layer_angstrom": 0.0, "contact_atoms": 43, "contact_atoms_over_3.6_angstrom_from_the_semiconductors": 30, "structure_from_the_learned_potential": {"lattice_angstrom": [[-8.308, 0.0, 0.0], [-4.154, -11.84, 0.0], [0.233, -3.528, 41.085]], "species": ["Sb", "Sb", "Sb", "Sb", "Sb", "Sb", "Sb", "Sb", "Sb", "Sb", "Sb", "Sb", "As", "In", "As", "In", "In", "In", "As", "As", "As", "Ga", "Ga", "As", "As", "Ga", "Ga", "As", "As", "As", "As", "As", "In", "In", "In", "In", "Ga", "Ga", "Ga", "Ga", "As", "As", "As", "As", "As", "In", "As", "In", "As", "In", "As", "In", "Ga", "As", "Ga", "As", "Ga", "As", "Ga", "As", "As", "In", "As", "In", "As", "In", "As", "In", "Ga", "As", "Ga", "As", "Ga", "As", "Ga", "As", "As", "In", "As", "In", "As", "In", "As", "In", "Ga", "As", "Ga", "As", "Ga", "As", "Ga", "As", "As", "As", "As", "As", "In", "In", "In", "In", "Ga", "Ga", "Ga", "Ga", "As", "As", "As", "As", "As", "As", "As", "As", "In", "In", "In", "In", "Sb", "Sb", "Sb", "Sb", "Sb", "Sb", "Sb", "Sb", "Sb", "Sb", "Sb", "Sb", "Sb", "Sb", "Sb", "Sb", "Sb", "Sb", "Sb", "Sb", "Sb", "Sb", "Sb", "Sb", "Sb", "Sb", "Sb", "Sb", "Sb", "Sb", "Sb"], "cartesian_positions_angstrom": [[-2.137, -1.369, -18.426], [-7.724, -9.284, -18.27], [-9.081, -5.319, -17.994], [-5.25, -0.128, -17.368], [-10.804, -7.738, -17.346], [-3.852, -4.009, -17.089], [-6.342, -2.699, -16.537], [-4.914, -6.592, -16.216], [-11.435, -10.35, -16.159], [-0.772, -0.754, -15.657], [-8.19, -5.103, -15.2], [-7.374, -11.28, -15.03], [-4.296, -7.369, -13.6], [-6.035, -2.675, -13.651], [-8.493, -7.309, -13.582], [-1.724, -3.292, -13.618], [-10.542, -9.042, -13.691], [-6.414, -8.954, -13.475], [-3.733, -1.422, -13.314], [-8.246, -1.39, -13.16], [-6.272, -4.526, -11.666], [-4.257, -5.957, -11.496], [-8.357, -5.979, -11.461], [-10.286, -10.495, -11.489], [-2.139, -4.658, -11.444], [-4.026, -0.042, -11.269], [-8.272, 0.095, -11.24], [-6.198, -10.419, -11.304], [-4.141, -7.268, -9.379], [-8.283, -7.25, -9.341], [-8.299, -1.391, -9.296], [-4.178, -1.421, -9.276], [-6.25, -3.031, -9.455], [-10.353, -8.854, -9.415], [-2.083, -2.984, -9.385], [-6.216, -8.828, -9.248], [-4.143, -5.913, -7.274], [-8.294, -0.002, -7.244], [-8.304, -5.9, -7.254], [-4.175, 0.002, -7.243], [-10.388, -10.448, -7.31], [-6.223, -4.55, -7.306], [-2.07, -4.549, -7.28], [-6.232, -10.497, -7.247], [-8.308, -7.283, -5.193], [-10.385, -8.88, -5.193], [-4.154, -7.283, -5.193], [-6.231, -8.88, -5.193], [-4.154, -1.363, -5.193], [-6.231, -2.96, -5.193], [-8.308, -1.363, -5.193], [-2.077, -2.96, -5.193], [-8.308, -5.92, -3.116], [-10.385, -10.478, -3.116], [-4.154, -5.92, -3.116], [-6.231, -10.478, -3.116], [-4.154, 0.0, -3.116], [-6.231, -4.557, -3.116], [-8.308, 0.0, -3.116], [-2.077, -4.557, -3.116], [-8.308, -7.283, -1.038], [-10.385, -8.88, -1.038], [-4.154, -7.283, -1.038], [-6.231, -8.88, -1.038], [-4.154, -1.363, -1.038], [-6.231, -2.96, -1.038], [-8.308, -1.363, -1.038], [-2.077, -2.96, -1.038], [-8.308, -5.92, 1.038], [-10.385, -10.478, 1.038], [-4.154, -5.92, 1.038], [-6.231, -10.478, 1.038], [-4.154, 0.0, 1.038], [-6.231, -4.557, 1.038], [-8.308, 0.0, 1.038], [-2.077, -4.557, 1.038], [-8.308, -7.283, 3.116], [-10.385, -8.88, 3.116], [-4.154, -7.283, 3.116], [-6.231, -8.88, 3.116], [-4.154, -1.363, 3.116], [-6.231, -2.96, 3.116], [-8.308, -1.363, 3.116], [-2.077, -2.96, 3.116], [-8.308, -5.92, 5.193], [-10.385, -10.478, 5.193], [-4.154, -5.92, 5.193], [-6.231, -10.478, 5.193], [-4.154, 0.0, 5.193], [-6.231, -4.557, 5.193], [-8.308, 0.0, 5.193], [-2.077, -4.557, 5.193], [-4.151, -1.402, 7.172], [-4.163, -7.267, 7.27], [-8.315, -7.325, 7.256], [-8.308, -1.378, 7.279], [-10.424, -8.884, 7.284], [-6.244, -2.986, 7.298], [-6.213, -8.886, 7.291], [-2.06, -3.012, 7.326], [-4.188, 0.126, 9.069], [-4.161, -5.948, 9.366], [-8.251, -6.015, 9.339], [-8.319, -0.083, 9.392], [-6.234, -4.59, 9.405], [-10.427, -10.421, 9.413], [-6.217, -10.486, 9.381], [-2.04, -4.66, 9.435], [-4.341, -1.482, 10.84], [-4.289, -7.408, 11.39], [-8.207, -7.328, 11.491], [-8.413, -1.269, 11.599], [-6.469, -3.057, 11.561], [-2.135, -2.888, 11.363], [-10.392, -8.814, 11.563], [-6.353, -9.274, 11.736], [-3.737, 0.015, 12.874], [-7.322, -5.523, 13.331], [-4.443, -6.284, 13.846], [-4.092, -3.404, 13.527], [-10.405, -10.81, 13.673], [-7.695, -1.53, 14.671], [-5.226, -9.423, 14.527], [-1.824, -0.214, 15.518], [-7.586, -8.09, 15.472], [-9.101, -4.123, 15.272], [-3.706, -2.811, 16.352], [-9.269, -10.486, 16.309], [-10.656, -6.687, 16.283], [-6.122, -1.375, 17.178], [-11.636, -9.225, 17.354], [-4.683, -5.355, 17.304], [-7.878, -3.912, 17.957], [-0.934, 0.062, 18.281], [-6.568, -7.854, 18.157], [-1.879, -2.558, 19.097], [-7.453, -10.421, 19.261], [-8.953, -6.461, 18.94], [-3.718, -5.142, 20.119], [-4.886, -1.212, 20.302], [-10.525, -9.032, 20.082], [-6.139, -3.804, 20.955], [-11.46, -11.621, 21.038], [-4.531, -7.741, 21.187], [-7.905, -6.289, 21.78], [-9.258, -2.315, 21.856], [-6.504, -10.205, 22.028]]}, "structure_relaxed_in_r2scan": {"lattice_angstrom": [[-8.308, 0.0, 0.0], [-4.154, -11.84, 0.0], [0.307, -3.429, 41.148]], "species": ["Sb", "Sb", "Sb", "Sb", "Sb", "Sb", "Sb", "Sb", "Sb", "Sb", "Sb", "Sb", "As", "In", "As", "In", "In", "In", "As", "As", "As", "Ga", "Ga", "As", "As", "Ga", "Ga", "As", "As", "As", "As", "As", "In", "In", "In", "In", "Ga", "Ga", "Ga", "Ga", "As", "As", "As", "As", "As", "In", "As", "In", "As", "In", "As", "In", "Ga", "As", "Ga", "As", "Ga", "As", "Ga", "As", "As", "In", "As", "In", "As", "In", "As", "In", "Ga", "As", "Ga", "As", "Ga", "As", "Ga", "As", "As", "In", "As", "In", "As", "In", "As", "In", "Ga", "As", "Ga", "As", "Ga", "As", "Ga", "As", "As", "As", "As", "As", "In", "In", "In", "In", "Ga", "Ga", "Ga", "Ga", "As", "As", "As", "As", "As", "As", "As", "As", "In", "In", "In", "In", "Sb", "Sb", "Sb", "Sb", "Sb", "Sb", "Sb", "Sb", "Sb", "Sb", "Sb", "Sb", "Sb", "Sb", "Sb", "Sb", "Sb", "Sb", "Sb", "Sb", "Sb", "Sb", "Sb", "Sb", "Sb", "Sb", "Sb", "Sb", "Sb", "Sb", "Sb"], "cartesian_positions_angstrom": [[-2.191, -1.415, -18.436], [-7.822, -9.403, -18.306], [-9.175, -5.349, -18.107], [-5.269, -0.263, -17.393], [-10.905, -7.776, -17.447], [-3.984, -4.101, -17.177], [-6.421, -2.817, -16.467], [-4.995, -6.671, -16.298], [-11.297, -10.336, -16.114], [-0.714, -0.62, -15.676], [-8.284, -5.172, -15.286], [-7.356, -11.208, -15.073], [-4.306, -7.368, -13.621], [-5.959, -2.585, -13.665], [-8.48, -7.32, -13.551], [-1.656, -3.324, -13.634], [-10.533, -9.011, -13.639], [-6.398, -8.98, -13.477], [-3.641, -1.373, -13.326], [-8.232, -1.363, -13.199], [-6.254, -4.487, -11.69], [-4.259, -5.955, -11.518], [-8.34, -5.961, -11.467], [-10.294, -10.522, -11.478], [-2.137, -4.647, -11.437], [-3.999, -0.027, -11.271], [-8.295, 0.086, -11.244], [-6.189, -10.389, -11.272], [-4.132, -7.251, -9.379], [-8.284, -7.237, -9.338], [-8.293, -1.392, -9.287], [-4.172, -1.409, -9.273], [-6.239, -3.027, -9.468], [-10.35, -8.855, -9.428], [-2.079, -2.972, -9.39], [-6.209, -8.808, -9.227], [-4.139, -5.91, -7.275], [-8.291, -0.002, -7.244], [-8.303, -5.897, -7.255], [-4.173, 0.007, -7.242], [-10.387, -10.444, -7.31], [-6.22, -4.546, -7.309], [-2.069, -4.543, -7.282], [-6.23, -10.498, -7.241], [-8.308, -7.283, -5.193], [-10.385, -8.88, -5.193], [-4.154, -7.283, -5.193], [-6.231, -8.88, -5.193], [-4.154, -1.363, -5.193], [-6.231, -2.96, -5.193], [-8.308, -1.363, -5.193], [-2.077, -2.96, -5.193], [-8.308, -5.92, -3.116], [-10.385, -10.478, -3.116], [-4.154, -5.92, -3.116], [-6.231, -10.478, -3.116], [-4.154, 0.0, -3.116], [-6.231, -4.557, -3.116], [-8.308, 0.0, -3.116], [-2.077, -4.557, -3.116], [-8.308, -7.283, -1.038], [-10.385, -8.88, -1.038], [-4.154, -7.283, -1.038], [-6.231, -8.88, -1.038], [-4.154, -1.363, -1.038], [-6.231, -2.96, -1.038], [-8.308, -1.363, -1.038], [-2.077, -2.96, -1.038], [-8.308, -5.92, 1.038], [-10.385, -10.478, 1.038], [-4.154, -5.92, 1.038], [-6.231, -10.478, 1.038], [-4.154, 0.0, 1.038], [-6.231, -4.557, 1.038], [-8.308, 0.0, 1.038], [-2.077, -4.557, 1.038], [-8.308, -7.283, 3.116], [-10.385, -8.88, 3.116], [-4.154, -7.283, 3.116], [-6.231, -8.88, 3.116], [-4.154, -1.363, 3.116], [-6.231, -2.96, 3.116], [-8.308, -1.363, 3.116], [-2.077, -2.96, 3.116], [-8.308, -5.92, 5.193], [-10.385, -10.478, 5.193], [-4.154, -5.92, 5.193], [-6.231, -10.478, 5.193], [-4.154, 0.0, 5.193], [-6.231, -4.557, 5.193], [-8.308, 0.0, 5.193], [-2.077, -4.557, 5.193], [-4.136, -1.401, 7.17], [-4.146, -7.256, 7.255], [-8.297, -7.317, 7.266], [-8.292, -1.375, 7.273], [-10.411, -8.879, 7.288], [-6.232, -2.987, 7.312], [-6.189, -8.875, 7.283], [-2.041, -3.001, 7.316], [-4.122, 0.166, 9.048], [-4.132, -5.94, 9.356], [-8.232, -6.002, 9.367], [-8.269, -0.094, 9.398], [-6.207, -4.581, 9.431], [-10.392, -10.432, 9.398], [-6.146, -10.468, 9.364], [-2.018, -4.647, 9.4], [-4.236, -1.413, 10.836], [-4.262, -7.429, 11.34], [-8.224, -7.303, 11.516], [-8.319, -1.322, 11.619], [-6.273, -2.99, 11.561], [-2.092, -2.888, 11.342], [-10.364, -8.847, 11.567], [-6.357, -9.228, 11.72], [-3.728, 0.166, 12.832], [-7.308, -5.82, 13.653], [-4.269, -6.425, 13.824], [-4.037, -3.594, 13.43], [-10.468, -10.834, 13.654], [-7.827, -1.566, 14.677], [-5.26, -9.438, 14.535], [-1.964, -0.205, 15.484], [-7.653, -8.139, 15.475], [-9.137, -4.127, 15.35], [-3.806, -2.823, 16.3], [-9.399, -10.592, 16.332], [-10.684, -6.693, 16.337], [-6.191, -1.374, 17.185], [-11.706, -9.214, 17.347], [-4.716, -5.354, 17.33], [-7.943, -3.936, 17.986], [-1.037, 0.073, 18.27], [-6.599, -7.827, 18.2], [-1.96, -2.537, 19.033], [-7.536, -10.398, 19.243], [-8.985, -6.453, 19.001], [-3.701, -5.15, 20.16], [-4.945, -1.212, 20.298], [-10.596, -9.048, 20.095], [-6.107, -3.789, 21.045], [-11.514, -11.623, 21.027], [-4.608, -7.735, 21.162], [-7.938, -6.256, 21.764], [-9.325, -2.303, 21.786], [-6.561, -10.229, 22.039]]}}, {"contact_face": "(11-23)", "contact_strains_percent": [5.1, -6.4], "area_angstrom2": 98.4, "formula": "As51Ga24In29Sb42", "electron_barrier_eV": 0.04, "hole_barrier_eV": 0.48, "interface_energy_J_per_m2": 0.53, "rough_electron_barriers_at_the_semiconductors_upper_and_lower_faces_from_the_field_in_its_middle_eV": [-0.03, 0.1], "k_mesh": [4, 2, 1], "largest_force_eV_per_angstrom": 0.063, "relaxation_settled": true, "thickest_mixed_layer_angstrom": 0.0, "contact_atoms": 42, "contact_atoms_over_3.6_angstrom_from_the_semiconductors": 28, "structure_from_the_learned_potential": {"lattice_angstrom": [[4.154, 5.92, 0.0], [-12.462, 5.92, 0.0], [1.165, 2.325, 41.271]], "species": ["Sb", "Sb", "Sb", "Sb", "Sb", "Sb", "Sb", "Sb", "Sb", "Sb", "Sb", "As", "As", "In", "In", "In", "In", "As", "Ga", "As", "Ga", "As", "Ga", "As", "As", "Ga", "As", "As", "As", "In", "In", "As", "In", "In", "Ga", "Ga", "Ga", "Ga", "As", "As", "As", "As", "As", "In", "As", "In", "As", "In", "As", "In", "Ga", "As", "Ga", "As", "Ga", "As", "Ga", "As", "As", "In", "As", "In", "As", "In", "As", "In", "Ga", "As", "Ga", "As", "Ga", "As", "Ga", "As", "As", "In", "As", "In", "As", "In", "As", "In", "Ga", "As", "Ga", "As", "Ga", "As", "Ga", "As", "As", "As", "As", "As", "In", "In", "In", "In", "Ga", "Ga", "Ga", "As", "Ga", "As", "As", "As", "As", "As", "As", "In", "As", "In", "In", "In", "In", "Sb", "Sb", "Sb", "Sb", "Sb", "Sb", "Sb", "Sb", "Sb", "Sb", "Sb", "Sb", "Sb", "Sb", "Sb", "Sb", "Sb", "Sb", "Sb", "Sb", "Sb", "Sb", "Sb", "Sb", "Sb", "Sb", "Sb", "Sb", "Sb", "Sb", "Sb"], "cartesian_positions_angstrom": [[0.614, 2.83, -18.011], [-7.491, 6.356, -17.503], [-3.597, 4.572, -17.582], [-0.585, 5.49, -15.869], [2.868, 4.048, -16.598], [-5.626, 8.468, -16.643], [-2.73, 7.498, -15.849], [1.952, 6.741, -15.92], [-6.798, 11.148, -16.426], [-8.67, 6.548, -14.922], [-4.11, 4.801, -13.921], [-0.066, 4.407, -13.458], [-8.177, 10.715, -13.52], [-2.191, 2.828, -13.469], [-6.22, 3.052, -13.539], [-10.181, 9.082, -13.615], [-6.428, 8.762, -13.568], [-8.424, 4.478, -13.295], [-0.052, 5.892, -11.406], [-2.079, 7.314, -11.482], [-4.115, 5.858, -11.469], [-2.076, 1.241, -11.427], [-8.211, 11.816, -11.36], [-6.217, 7.221, -11.447], [-10.359, 7.378, -11.513], [-8.342, 5.938, -11.301], [-4.138, 4.561, -9.359], [-0.028, 4.53, -9.346], [-8.273, 10.489, -9.295], [-2.061, 8.887, -9.373], [-2.101, 2.921, -9.377], [-8.312, 4.545, -9.29], [-6.225, 8.858, -9.375], [-10.367, 8.918, -9.386], [-4.147, 5.922, -7.27], [-0.009, 5.915, -7.269], [-8.293, 11.861, -7.243], [-8.311, 5.93, -7.244], [-2.073, 7.292, -7.286], [-2.081, 1.356, -7.277], [-6.227, 7.279, -7.279], [-10.376, 7.311, -7.295], [-8.308, 4.557, -5.193], [-6.231, 8.88, -5.193], [-4.154, 4.557, -5.193], [-6.231, 2.96, -5.193], [-8.308, 10.478, -5.193], [-10.385, 8.88, -5.193], [0.0, 4.557, -5.193], [-2.077, 2.96, -5.193], [-8.308, 5.92, -3.116], [-6.231, 7.283, -3.116], [-4.154, 5.92, -3.116], [-2.077, 7.283, -3.116], [-12.462, 5.92, -3.116], [-10.385, 7.283, -3.116], [0.0, 5.92, -3.116], [-2.077, 1.363, -3.116], [-8.308, 4.557, -1.038], [-6.231, 8.88, -1.038], [-4.154, 4.557, -1.038], [-6.231, 2.96, -1.038], [-8.308, 10.478, -1.038], [-10.385, 8.88, -1.038], [0.0, 4.557, -1.038], [-2.077, 2.96, -1.038], [-8.308, 5.92, 1.038], [-6.231, 7.283, 1.038], [-4.154, 5.92, 1.038], [-2.077, 7.283, 1.038], [-12.462, 5.92, 1.038], [-10.385, 7.283, 1.038], [0.0, 5.92, 1.038], [-2.077, 1.363, 1.038], [-8.308, 4.557, 3.116], [-6.231, 8.88, 3.116], [-4.154, 4.557, 3.116], [-2.077, 8.88, 3.116], [-8.308, 10.478, 3.116], [-10.385, 8.88, 3.116], [0.0, 4.557, 3.116], [-2.077, 2.96, 3.116], [-8.308, 5.92, 5.193], [-6.231, 7.283, 5.193], [-4.154, 5.92, 5.193], [-2.077, 7.283, 5.193], [-12.462, 5.92, 5.193], [-10.385, 7.283, 5.193], [0.0, 5.92, 5.193], [-2.077, 1.363, 5.193], [0.01, 4.508, 7.205], [-8.294, 10.451, 7.25], [-4.2, 4.567, 7.273], [-8.308, 4.57, 7.295], [-2.118, 2.997, 7.228], [-2.102, 8.861, 7.291], [-6.208, 8.855, 7.3], [-10.366, 8.841, 7.318], [0.008, 5.902, 9.209], [-8.357, 11.859, 9.264], [-8.279, 5.974, 9.352], [-2.112, 1.374, 9.261], [-4.161, 5.824, 9.408], [-2.075, 7.216, 9.348], [-10.39, 7.274, 9.455], [-6.21, 7.324, 9.451], [0.011, 4.437, 11.201], [-8.238, 4.461, 11.357], [-8.482, 10.661, 11.403], [-2.07, 8.658, 11.561], [-4.15, 4.474, 11.537], [-2.069, 2.82, 11.451], [-6.37, 9.052, 11.474], [-10.358, 8.814, 11.608], [-3.283, 6.578, 13.202], [0.175, 6.035, 13.273], [3.033, 6.604, 13.207], [-8.027, 5.368, 13.868], [-6.2, 7.528, 13.818], [-10.599, 7.796, 14.294], [-5.768, 3.752, 14.989], [-2.145, 3.243, 15.186], [0.57, 4.198, 15.48], [-3.663, 5.593, 15.855], [-8.166, 8.943, 15.335], [3.42, 5.681, 16.744], [-0.882, 6.889, 17.172], [-4.977, 8.48, 17.504], [-2.368, 1.989, 17.743], [-6.352, 3.459, 17.831], [-10.211, 5.44, 17.825], [-8.05, 7.569, 17.851], [0.45, 3.096, 18.796], [-3.739, 4.674, 19.262], [-0.867, 5.532, 19.713], [-5.152, 7.174, 20.084], [-9.29, 9.951, 19.09], [-6.492, 10.919, 20.628], [1.773, 6.7, 20.824], [-2.71, 8.363, 21.151], [-3.795, 3.211, 21.781], [-7.842, 5.199, 21.704], [0.55, 1.654, 21.368], [-9.257, 8.713, 22.252], [-1.272, 4.363, 22.742], [-5.101, 5.896, 23.422]]}, "structure_relaxed_in_r2scan": {"lattice_angstrom": [[4.154, 5.92, 0.0], [-12.462, 5.92, 0.0], [1.112, 2.318, 41.367]], "species": ["Sb", "Sb", "Sb", "Sb", "Sb", "Sb", "Sb", "Sb", "Sb", "Sb", "Sb", "As", "As", "In", "In", "In", "In", "As", "Ga", "As", "Ga", "As", "Ga", "As", "As", "Ga", "As", "As", "As", "In", "In", "As", "In", "In", "Ga", "Ga", "Ga", "Ga", "As", "As", "As", "As", "As", "In", "As", "In", "As", "In", "As", "In", "Ga", "As", "Ga", "As", "Ga", "As", "Ga", "As", "As", "In", "As", "In", "As", "In", "As", "In", "Ga", "As", "Ga", "As", "Ga", "As", "Ga", "As", "As", "In", "As", "In", "As", "In", "As", "In", "Ga", "As", "Ga", "As", "Ga", "As", "Ga", "As", "As", "As", "As", "As", "In", "In", "In", "In", "Ga", "Ga", "Ga", "As", "Ga", "As", "As", "As", "As", "As", "As", "In", "As", "In", "In", "In", "In", "Sb", "Sb", "Sb", "Sb", "Sb", "Sb", "Sb", "Sb", "Sb", "Sb", "Sb", "Sb", "Sb", "Sb", "Sb", "Sb", "Sb", "Sb", "Sb", "Sb", "Sb", "Sb", "Sb", "Sb", "Sb", "Sb", "Sb", "Sb", "Sb", "Sb", "Sb"], "cartesian_positions_angstrom": [[0.579, 2.907, -18.066], [-7.503, 6.358, -17.547], [-3.586, 4.556, -17.621], [-0.595, 5.507, -15.8], [2.9, 4.057, -16.618], [-5.648, 8.464, -16.739], [-2.728, 7.503, -15.892], [1.951, 6.739, -15.94], [-6.844, 11.15, -16.486], [-8.585, 6.585, -14.909], [-4.108, 4.783, -13.923], [-0.061, 4.39, -13.429], [-8.224, 10.745, -13.492], [-2.184, 2.805, -13.485], [-6.236, 3.036, -13.566], [-10.182, 9.047, -13.636], [-6.491, 8.795, -13.507], [-8.437, 4.469, -13.302], [-0.052, 5.892, -11.4], [-2.082, 7.314, -11.481], [-4.107, 5.858, -11.467], [-2.07, 1.237, -11.418], [-8.206, 11.803, -11.331], [-6.218, 7.208, -11.426], [-10.371, 7.38, -11.489], [-8.357, 5.928, -11.306], [-4.14, 4.562, -9.35], [-0.028, 4.538, -9.333], [-8.269, 10.486, -9.268], [-2.06, 8.883, -9.378], [-2.1, 2.924, -9.382], [-8.313, 4.542, -9.284], [-6.225, 8.851, -9.366], [-10.369, 8.923, -9.379], [-4.145, 5.917, -7.27], [-0.011, 5.918, -7.266], [-8.293, 11.859, -7.236], [-8.313, 5.927, -7.246], [-2.076, 7.295, -7.283], [-2.08, 1.357, -7.276], [-6.225, 7.274, -7.271], [-10.378, 7.31, -7.289], [-8.308, 4.557, -5.193], [-6.231, 8.88, -5.193], [-4.154, 4.557, -5.193], [-6.231, 2.96, -5.193], [-8.308, 10.478, -5.193], [-10.385, 8.88, -5.193], [0.0, 4.557, -5.193], [-2.077, 2.96, -5.193], [-8.308, 5.92, -3.116], [-6.231, 7.283, -3.116], [-4.154, 5.92, -3.116], [-2.077, 7.283, -3.116], [-12.462, 5.92, -3.116], [-10.385, 7.283, -3.116], [0.0, 5.92, -3.116], [-2.077, 1.363, -3.116], [-8.308, 4.557, -1.038], [-6.231, 8.88, -1.038], [-4.154, 4.557, -1.038], [-6.231, 2.96, -1.038], [-8.308, 10.478, -1.038], [-10.385, 8.88, -1.038], [0.0, 4.557, -1.038], [-2.077, 2.96, -1.038], [-8.308, 5.92, 1.038], [-6.231, 7.283, 1.038], [-4.154, 5.92, 1.038], [-2.077, 7.283, 1.038], [-12.462, 5.92, 1.038], [-10.385, 7.283, 1.038], [0.0, 5.92, 1.038], [-2.077, 1.363, 1.038], [-8.308, 4.557, 3.116], [-6.231, 8.88, 3.116], [-4.154, 4.557, 3.116], [-2.077, 8.88, 3.116], [-8.308, 10.478, 3.116], [-10.385, 8.88, 3.116], [0.0, 4.557, 3.116], [-2.077, 2.96, 3.116], [-8.308, 5.92, 5.193], [-6.231, 7.283, 5.193], [-4.154, 5.92, 5.193], [-2.077, 7.283, 5.193], [-12.462, 5.92, 5.193], [-10.385, 7.283, 5.193], [0.0, 5.92, 5.193], [-2.077, 1.363, 5.193], [0.017, 4.514, 7.203], [-8.291, 10.453, 7.24], [-4.202, 4.574, 7.269], [-8.305, 4.576, 7.29], [-2.116, 3.009, 7.217], [-2.101, 8.862, 7.288], [-6.204, 8.854, 7.3], [-10.364, 8.842, 7.314], [0.014, 5.916, 9.208], [-8.364, 11.869, 9.243], [-8.273, 5.975, 9.35], [-2.106, 1.396, 9.242], [-4.146, 5.817, 9.418], [-2.074, 7.219, 9.329], [-10.388, 7.268, 9.431], [-6.204, 7.322, 9.438], [0.021, 4.458, 11.201], [-8.246, 4.455, 11.332], [-8.49, 10.676, 11.374], [-2.087, 8.643, 11.566], [-4.149, 4.466, 11.541], [-2.06, 2.828, 11.446], [-6.387, 9.054, 11.471], [-10.36, 8.819, 11.591], [-3.288, 6.578, 13.196], [0.15, 6.057, 13.26], [3.03, 6.608, 13.185], [-8.044, 5.357, 13.849], [-6.208, 7.5, 13.804], [-10.588, 7.814, 14.29], [-5.808, 3.758, 15.003], [-2.143, 3.187, 15.181], [0.538, 4.203, 15.444], [-3.637, 5.557, 15.84], [-8.145, 8.953, 15.337], [3.5, 5.713, 16.776], [-0.892, 6.884, 17.195], [-4.958, 8.445, 17.539], [-2.33, 1.96, 17.759], [-6.356, 3.45, 17.838], [-10.162, 5.449, 17.831], [-8.031, 7.543, 17.85], [0.426, 3.108, 18.806], [-3.696, 4.673, 19.293], [-0.83, 5.541, 19.752], [-5.132, 7.117, 20.101], [-9.255, 9.926, 19.064], [-6.533, 10.947, 20.624], [1.744, 6.753, 20.869], [-2.734, 8.331, 21.215], [-3.805, 3.215, 21.797], [-7.871, 5.105, 21.808], [0.54, 1.682, 21.368], [-9.359, 8.798, 22.338], [-1.272, 4.349, 22.804], [-5.165, 5.932, 23.481]]}}], "notes_on_the_results": {"notes": ["at electron barriers under 0.17 eV the Fermi level is inside r²SCAN's own conduction band, whose electrons may hold the barrier up", "in 1 of its 4 cells the two crystals have mixed, so the interface isn't abrupt: the barrier there is that of the mixed layer found, and not of the contact's own crystal and face, and the interface energy includes the heat of that reaction, as far as this thin cell and short search let it go", "the search could add or remove atoms at the chemical potentials given, as if from a reservoir, and the interface energy includes what that gained; had the two crystals been their only source, with pure elements left over or the alloy's proportions shifted, the same cells would give 0.61 J/m², or less if those elements reacted in turn", "the calculated gap is 0.2 to 0.4 eV narrower than the measured one"]}, "run_times": ["structure search with the learned potential PET-MAD, 4 runs (143 to 148 atoms): 507 to 732 s each on 16 vCPUs (AMD EPYC).", "r²SCAN relaxation in our DFT code, 4 runs (143 to 148 atoms): 269 to 380 s each on 16 vCPUs (AMD EPYC).", "r²SCAN single point in our DFT code (148 atoms): 415 s on 60 vCPUs (Intel Xeon).", "r²SCAN single point in our DFT code, 3 runs (143 to 147 atoms): 113 to 159 s each on 60 vCPUs (AMD EPYC, Intel Xeon)."]}